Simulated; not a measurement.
{"formula": "Y2Mo3O12", "space_group": "Pba2", "property": "point defect", "of": {"defect": "Ce on Y's site", "site": ["Y", "4c", 0.0067, 0.1876, 0]}, "method": {"name": "r²SCAN supercell at one k-point, searched from several starting structures in PBEsol, corrected for its size, and set against HSE06's band edges", "program": "VASP 6.6.1, with our DFT code for the band edges and the permittivity, and pydefect 0.10.1 for the correction", "known_error": "Levels of a 4f shell weren't checked against measurement, but in r²SCAN Eu's lay 1.1 and 2.9 eV nearer the valence band, in two crystals, than an empirical model of spectra puts them; formation energies were 0.5 eV off for Schottky and Frenkel pairs, nearly all in halides, and a like calculation of neutral oxygen vacancies was 0.8 eV off."}, "notes": ["Where Ce has a partly filled d or f shell, its levels are less sure, since r²SCAN misplaces such a shell. Spin–orbit coupling is left out, though it is strong in the f shell of Ce.", "Only the nearest neighbours are listed, so longer bonds may be left out. In such a compound of Mo, HSE06's gap may be too wide as well as too narrow, and the levels' depths err with it. The edges' error also passes into the formation energies of charged states, and of those with a shallow or localised carrier.", "The remaining notes are on the crystal's structure and ground state.", "A real form can lie above another if it is made at high pressure or temperature. DFT can also misrank two forms, as r²SCAN puts rutile above anatase, and hcp Co above bcc.", "In a wide-gap oxide of Ti, V, Nb, Ta, Mo or W, the gap in r²SCAN is typically 0 to 15% below the measured edge of absorption, by our tests."], "caution": "Some of these results are doubtful; see the notes after them.", "values": {"host_band_gap_eV": 5.03, "stable_charges": [1, 0], "transition_levels": [{"charges": "+1/0", "above_valence_band_eV": 2.7, "below_conduction_band_eV": 2.33}], "formation_energy_with_fermi_level_at_valence_band_top_eV": {"+1": -2.53, "0": 0.17, "-1": 5.55}, "formation_energy_with_fermi_level_in_mid_gap_eV": -0.02, "growth_for_these_energies": {"favours_the_defect": "most", "chemical_potentials_from_elements_at_0_K_eV": {"Ce": -6.5, "Y": -6.67}, "in_equilibrium_with": ["solid Ce₂Mo₃O₁₂ from the Materials Project"]}, "unpaired_electrons": {"+1": 0, "0": 1}, "capture_of_a_carrier": {"charge_before": 0, "captures": "hole", "zero_phonon_line_eV": 2.7, "relaxation_energy_eV": 0.88, "mean_phonon_energy_meV": 85, "huang_rhys_factor": 10.4, "classical_barrier_to_nonradiative_capture_eV": 0.94, "emission_peak_if_radiative_eV": 1.82, "emission_width_at_300_K_eV": 0.67}}, "structure": {"cell": {"a": 10.319, "b": 10.353, "c": 10.601}, "sites": [["Y", "4c", 0.0067, 0.1876, 0], ["Y", "4c", 0.1878, 0.5038, 0.4744], ["Mo", "4c", 0.0026, 0.7937, 0.38], ["Mo", "4c", 0.205, 0.5119, 0.0936], ["Mo", "4c", 0.2422, 0.7563, 0.7368], ["O", "4c", 0.0065, 0.3726, 0.4284], ["O", "4c", 0.0224, 0.1951, 0.2166], ["O", "4c", 0.1188, 0.1168, 0.4566], ["O", "4c", 0.1141, 0.3854, 0.0278], ["O", "4c", 0.122, 0.8291, 0.8306], ["O", "4c", 0.1279, 0.9945, 0.0476], ["O", "4c", 0.1446, 0.1807, 0.837], ["O", "4c", 0.1546, 0.665, 0.0419], ["O", "4c", 0.1589, 0.8475, 0.4185], ["O", "4c", 0.1695, 0.6421, 0.6363], ["O", "4c", 0.1823, 0.3746, 0.6427], ["O", "4c", 0.1921, 0.5105, 0.2583]], "relaxed_in": "r²SCAN", "starting_structure": "a measured one from the Crystallography Open Database"}, "ground_state": {"method": "r²SCAN", "program": "our DFT code", "energy_above_hull_meV_per_atom": 7, "magnetic_order": "none"}, "notes_on_the_results": {"notes": ["Charges from +1 to −3 were calculated, in a supercell of 68 atoms whose images lie 10.3 Å apart. There, at one mean-value k-point, away from Γ, VASP relaxed 20 defect structures with PBEsol, and then, with r²SCAN, the best at each charge that the defect held. A relaxation stops, often at its first step in the second functional, once it is predicted to gain under 4 meV more in the first or 8 meV in the second, and that gain is counted. One that runs out of steps may have up to 50 meV left. The size correction (after Kumagai and Oba) uses a static permittivity of 8.2 to 8.4 by axis. Of two sites it is on the one that is lowest at a charge of +1, by 0.00 eV in PBEsol. Its other charges were started only there, and on another site its levels may differ.", "Aligned by the mean electrostatic potential, HSE06's valence-band top lies 0.70 eV below r²SCAN's, and its conduction-band bottom 0.36 eV above r²SCAN's, whose gap is 3.97 eV with the supercell's settings. Unless it is said below, a deep level stays put while those edges move, so its depth changes by that edge's shift.", "No negative state was found to be stable in the gap (though the crossing (0/−1) lies only 0.35 eV inside the conduction band).", "At a charge of +1, it has 7 O at 2.22 to 2.42 Å, where Y had 7 O at 2.24 to 2.41 Å. At a charge of 0, with one unpaired electron and 95% of the atoms' spin on one Ce, it has 7 O at 2.34 to 2.50 Å, where Y had 7 O at 2.24 to 2.41 Å.", "At a charge of 0 the defect can capture a hole from the valence-band top, which frees 2.70 eV. The atoms then move, by 2.3 amu^½ Å in mass-weighted distance, and give 0.88 eV to phonons, so the emission peaks at 1.82 eV. Of that relaxation, 0.34 eV is the correction for the cell's size, mostly for the ions' polarisation beyond it. The motion and its forces are only those within the cell. By the forces that set off that motion, the phonons' mean energy is 85 meV, and so the Huang–Rhys factor is 10. That makes the band 0.65 eV wide at half its height in the cold, and 0.67 eV at 300 K. The two states' parabolas cross 0.94 eV up, which is the classical barrier to capture without light. Any error in HSE06's gap passes into these energies. Stiff modes rule the phonons' mean energy, so the Huang–Rhys factor is a lower bound. This isn't the light of a transition within Ce's own d or f shells, which wasn't calculated. The hole is taken from its band's edge, though by this method it first traps itself in this crystal, by 0.66 eV, which would lower the zero-phonon line by as much. In our tests in GaN, this method's emission peaks were 0.15 to 0.9 eV too low.", "These numbers aren't settled, and are only for information. With the Fermi level at the valence-band top, the formation energy came out at 17.55 eV at a charge of −3.", "O₂ is taken as no richer than at 1000 K and 1 bar, and all else is at 0 K. With the Fermi level less than 2.53 eV above the valence-band top its energy is below zero, so it would form until it had pushed the Fermi level back.", "The remaining notes are on the crystal's structure and ground state.", "The crystal lies 7 meV per atom above another structure of this formula, one built by analogy with a form of Sm₂Mo₃O₁₂, in space group C2/c."]}, "run_times": {"this_property": ["Our DFT code, r²SCAN single point (68 atoms, 3×3×3 k-mesh): 26 s on 16 vCPUs (AMD EPYC).", "Our DFT code, HSE06 single point with band energies (68 atoms, 4 k-points, bands at 2 k-points): 5.6 min on 32 vCPUs (AMD EPYC).", "Our DFT code, r²SCAN single point with band energies (68 atoms, 3×3×3 k-mesh, bands at 4 k-points): 28 s on 16 vCPUs (AMD EPYC).", "Our DFT code, r²SCAN DFPT Γ-point phonons, permittivity and Born charges with their ground state (68 atoms, 3×3×3 k-mesh, further k-points of its own for the field's response): 20 min on 16 vCPUs (AMD EPYC).", "pydefect, finite-size charge corrections, 25 runs: 2 to 4 s each on 4 vCPUs, summing to 56 s.", "Its runs, timed or not, include those on the perfect crystal, and any on an element, but not those behind its hull of competing phases."]}}